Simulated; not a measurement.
{"formula": "K2Pb(SeO3)2", "space_group": "R-3m", "property": "relaxed structure and formation energy", "method": {"name": "r²SCAN", "program": "dft", "known_error": "On oxides and halides in our tests, it missed measured formation enthalpies by 0.07 eV per atom and volumes by 1% on average. Its competing phases and elements may have used any of our builds. Put on one zero, their energies agreed within 0.13 meV per atom in nine of ten, but about one magnetic run in fifty ended in another state."}, "notes": ["A learned potential took the relaxation's first steps, and DFT finished it. No distortion of lower symmetry was looked for, except any that an order of spins or orbitals brings, so the crystal may be unstable against one.", "The values with spin–orbit coupling rest on a further run, with no atom moved. All the others leave it out. In our tests on four compounds of Pb, formation energies lay 0.12 eV per atom below measured enthalpies on average without the coupling, and 0.03 below with it.", "The hull is built from a list of measured and predicted phases of these elements, in the same method. Most of those were relaxed by a learned potential and then loosely by DFT, which in a few left the potential's cell as it was.", "Without spin–orbit coupling, which lowers free atoms of Tl, Pb, Bi and Po, the cohesive energy is too high.", "The formation energy is relative to bcc K, fcc Pb, trigonal Se and O₂ molecules.", "Our list of phases has no other structure of this formula, so none was compared.", "The gap in r²SCAN is typically 20 to 30% too narrow, by our tests.", "With spin–orbit coupling a gap in r²SCAN is usually too narrow, so it needn't be nearer the real one than the gap without."], "structure": {"cell": {"a": 5.873, "c": 19.876}, "sites": [["K", "6c", 0, 0, 0.1961], ["Pb", "3a", 0, 0, 0], ["Se", "6c", 0, 0, 0.3863], ["O", "18h", 0.1519, 0.8481, 0.5784]], "relaxed_in": "r²SCAN", "before_relaxation": {"source": "a calculated one, made by putting other elements into a structure from the Materials Project or the Crystallography Open Database and relaxing it with the learned potential PET-OMat", "space_group": "R-3m", "cell": {"a": 6.003, "c": 20.227}, "sites": [["K", "6c", 0, 0, 0.1947], ["Pb", "3a", 0, 0, 0], ["Se", "6c", 0, 0, 0.3843], ["O", "18h", 0.1515, 0.8485, 0.5806]]}}, "values": {"formation_energy_eV_per_atom": -1.364, "energy_above_hull_meV_per_atom": 19, "cohesive_energy_eV_per_atom": 3.78, "band_gap_eV": 3.64, "gap_is_direct": false, "least_direct_gap_eV": 3.98, "density_g_per_cm3": 4.53, "volume_Å3_per_atom": 17.99, "magnetic_order": "none", "formation_energy_with_spin_orbit_eV_per_atom": -1.333, "band_gap_with_spin_orbit_eV": 3.29, "least_direct_gap_with_spin_orbit_eV": 3.65, "dimensions_of_bonding": 3, "is_polar": false, "nearest_neighbours_Å": {"Se–O": 1.7, "Pb–O": 2.55, "K–O": 2.83}, "neighbours": {"K": "9 O (3 at 2.83 and 6 at 3.10 Å), 3 K at 3.59 Å and 4 Se at 3.78 Å [3 more Se at 4.43 Å]", "Pb": "6 O at 2.55 Å [PbO₆ octahedron, angles 78 to 102°]", "Se": "3 O at 1.70 Å and 4 K at 3.78 Å", "O": "1 Se at 1.70 Å, 1 Pb at 2.55 Å and 3 K (1 at 2.83 and 2 at 3.10 Å)"}, "shortest_distances_of_other_pairs_Å": {"K–Pb": 3.9}, "lowest_mixture_of_other_formulas": [{"formula": "K2SeO3", "space_group": "P-3", "share_of_atoms": 0.545, "formation_energy_eV_per_atom": -1.605, "structure_is_by_analogy": true}, {"formula": "PbSeO3", "space_group": "P2_1/m", "share_of_atoms": 0.455, "formation_energy_eV_per_atom": -1.117, "structure_is_from": "the Materials Project"}], "energy_above_that_mixture_meV_per_atom": 19}, "notes_on_the_results": {"notes": ["Through its 6 O, Pb shares corners with 6 Se. Through its 3 O, Se shares corners with 3 Pb. That count leaves out K.", "No moments survive from a start with parallel spins.", "The band gap is indirect, from a point near k = (0.29, 0.41, 0.55) to the zone-boundary point k = (0, 0, 1.5). The least direct gap lies at the zone-boundary point k = (0, 0, 1.5). Here k is in the reciprocal axes of the conventional cell."]}, "run_times": {"relaxation_and_ground_state": ["The learned potential PET-MAD, first guess at the structure, which DFT may not use (11 atoms): 13 s on 4 vCPUs (AMD EPYC).", "r²SCAN single point, 3 runs (11 atoms): from 6 s (36 k-points) to 14 s (200 k-points) on 4 vCPUs (Intel Xeon), summing to 34 s.", "r²SCAN relaxation (11 atoms, 4×4×4 k-mesh, 6 steps): 19 s on 4 vCPUs (Intel Xeon).", "r²SCAN single point with band energies, 3 runs (11 atoms, 4×4×4 k-mesh): from 11 s (bands at 49 k-points) to 14 s (bands at 26 k-points) on 4 vCPUs (Intel Xeon), summing to 38 s.", "r²SCAN+SOC single point with band energies (11 atoms, 36 k-points, bands at 10 k-points): 15 s on 4 vCPUs (Intel Xeon).", "r²SCAN+SOC single point with band energies (11 atoms, 36 k-points, with a search for the band edges over many further k-points): 8 s on 16 vCPUs (Intel Xeon).", "Together these used 10 vCPU-minutes."]}}